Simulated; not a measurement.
{"material": "Hf(0001) on In₂O₃(110) (bixbyite structure)", "family": "metal films on ceramics with which they would react", "design": {"metal": "Hf(0001)", "substrate": "In2O3(110)"}, "interface": "Hf(0001) on In₂O₃(110) (bixbyite structure)", "metal_structure": "hcp", "model": "A clean film on a clean face, at 0 K. It is strained to a common cell with at least six of its atoms to a layer, and never to a smaller one or a multiple of that, even where the two lattices match, so it usually meets the face at many different sites. The work of adhesion is the work to part them, or twice the metal's surface energy if that is less. The contact angle follows from it by the Young–Dupré equation.", "method": "r²SCAN+rVV10 with PAW at 450 eV, in the DFT code. The learned potential PET-MAD searched for the face's reconstruction and the film's placing, and DFT relaxed the lowest that it found, with the ceramic's lower half held and the film's outer layers rigid. There is no dipole correction. Each material's crystal and surface energy, and an insulator's band edges, were calculated once beforehand, and aren't among this design's timed runs.", "check_against_measurements": {"summary": "This method failed its check. On 45 pairs that would react, changes in the work of adhesion were 1.3 J/m² from those of liquid drops, mostly read at second hand, where 0.45 was allowed and predicting none gives 0.94. Under half of the large changes had the right sign. The drops' works were divided by 0.78, for temperature. A real drop lies on the products of its reaction, while this film lies on the unreacted crystal. The angle was not scored, and the height and any barrier are unchecked.", "properties": {}}, "warnings": ["A barrier below about 1 eV may be no barrier at all, since r²SCAN's Fermi level stops near its own conduction edge, which lies up to 0.8 eV below HSE06's."], "caution": "Some of these results are doubtful; see the notes after them.", "work_of_adhesion_J_per_m2": 4.33, "work_to_part_J_per_m2": 5.13, "work_to_part_before_sides_relax_J_per_m2": 12.22, "work_to_part_by_PET_MAD_J_per_m2": 4.82, "given_back_as_sides_relax_J_per_m2": {"film": 0.27, "ceramic": 6.82}, "contact_angle_degrees": 0, "metal_surface_energy_J_per_m2": 2.17, "ceramic_surface_energy_mean_of_both_faces_J_per_m2": 1.53, "first_layer_above_highest_ceramic_atom_angstrom": -0.45, "first_layer_to_nearest_ceramic_atom": {"Hf–O": {"least_angstrom": 2.02, "mean_angstrom": 2.06, "film_atoms": 15, "film_atoms_near_the_least": 15, "near_means_within_angstrom": 0.35}, "Hf–In": {"least_angstrom": 2.88, "mean_angstrom": 3.19, "film_atoms": 15, "film_atoms_near_the_least": 8, "near_means_within_angstrom": 0.35}}, "in_the_top_angstrom_of_a_cell_of_the_bare_face": "6 O and 4 In", "area_angstrom2": 145.1, "film_principal_strains": [0.0597, 0.0383], "angle_as_laid_between_film_shortest_in_plane_bond_and_face_shortest_repeat_degrees": 19.5, "k_mesh": [3, 2, 1], "electron_barrier_with_HSE06_edges_eV": -0.71, "ceramic_HSE06_gap_on_its_mesh_eV": 2.65, "barrier_range_over_the_middle_atoms_eV": 1.07, "barrier_definition": "The bulk's HSE06 conduction edge, lined up on the electrostatic potential at the slab's middle atoms, less the slab's r²SCAN+rVV10 Fermi level. The range is the span of those atoms' line-ups. That span is between single sites of a thin, relaxed slab, and isn't the mean's error. In 173 test designs the innermost atoms alone moved the mean by at most about 0.25 eV.", "bulk_HSE06_and_r2SCAN_edges_seconds_on_16_CPUs": 905, "structure_relaxed_by_PET_MAD": {"cell_angstrom": [[8.772, 0.0, 0.0], [2.924, 16.54, 0.0], [0.0, 0.0, 33.951]], "elements": ["O", "O", "O", "O", "In", "In", "O", "O", "In", "In", "In", "In", "O", "O", "In", "In", "O", "O", "O", "O", "In", "In", "O", "O", "O", "O", "O", "O", "In", "In", "In", "In", "O", "O", "O", "O", "O", "O", "In", "In", "O", "O", "O", "O", "In", "In", "O", "O", "In", "In", "In", "In", "O", "O", "In", "In", "O", "O", "O", "O", "In", "In", "O", "O", "O", "O", "O", "O", "In", "In", "In", "In", "O", "O", "O", "O", "O", "O", "In", "In", "O", "O", "O", "O", "In", "In", "O", "O", "In", "In", "In", "In", "O", "O", "In", "In", "O", "O", "O", "O", "In", "In", "O", "O", "O", "O", "O", "O", "In", "In", "In", "In", "O", "O", "O", "O", "O", "O", "In", "In", "O", "O", "O", "O", "In", "In", "O", "O", "In", "In", "In", "In", "O", "O", "In", "In", "O", "O", "O", "O", "In", "In", "O", "O", "O", "O", "O", "O", "In", "In", "In", "In", "O", "O", "O", "O", "O", "O", "In", "In", "Hf", "Hf", "Hf", "Hf", "Hf", "Hf", "Hf", "Hf", "Hf", "Hf", "Hf", "Hf", "Hf", "Hf", "Hf", "Hf", "Hf", "Hf", "Hf", "Hf", "Hf", "Hf", "Hf", "Hf", "Hf", "Hf", "Hf", "Hf", "Hf", "Hf", "Hf", "Hf", "Hf", "Hf", "Hf", "Hf", "Hf", "Hf", "Hf", "Hf", "Hf", "Hf", "Hf", "Hf", "Hf", "Hf", "Hf", "Hf", "Hf", "Hf", "Hf", "Hf", "Hf", "Hf", "Hf", "Hf", "Hf", "Hf", "Hf", "Hf"], "positions_angstrom": [[6.474, 0.1, 5.5], [3.55, 8.37, 5.5], [3.742, 2.054, 5.558], [9.59, 10.324, 5.558], [1.669, 1.827, 5.794], [7.517, 10.097, 5.794], [6.102, 5.756, 5.714], [3.178, 14.026, 5.714], [7.3, 16.518, 5.914], [10.224, 8.248, 5.914], [7.316, 4.133, 5.922], [4.392, 12.403, 5.922], [8.435, 2.392, 5.707], [5.511, 10.662, 5.707], [4.131, 6.4, 6.093], [9.979, 14.67, 6.093], [2.006, 6.178, 6.046], [7.853, 14.448, 6.046], [8.055, 8.102, 6.023], [5.131, 16.372, 6.023], [7.132, 1.166, 7.237], [4.208, 9.436, 7.237], [8.353, 5.175, 7.426], [5.429, 13.445, 7.426], [1.941, 2.932, 7.524], [7.789, 11.202, 7.524], [6.291, 3.176, 7.482], [3.367, 11.446, 7.482], [4.176, 2.817, 7.577], [10.024, 11.087, 7.577], [7.106, 6.943, 7.495], [4.182, 15.213, 7.495], [3.883, 4.915, 7.729], [9.731, 13.185, 7.729], [5.008, 0.78, 7.808], [2.084, 9.05, 7.808], [5.048, 7.526, 7.733], [10.895, 15.795, 7.733], [1.675, 5.075, 7.827], [7.523, 13.345, 7.827], [4.986, 16.536, 9.02], [7.91, 8.266, 9.02], [8.08, 1.842, 9.082], [5.156, 10.112, 9.082], [7.514, 3.982, 9.168], [4.59, 12.252, 9.168], [2.256, 6.555, 9.336], [8.103, 14.825, 9.336], [1.457, 2.078, 9.428], [7.304, 10.348, 9.428], [4.402, 6.202, 9.388], [10.25, 14.472, 9.388], [6.542, 5.849, 9.417], [3.618, 14.119, 9.417], [4.179, 0.147, 9.639], [10.027, 8.417, 9.639], [3.604, 2.296, 9.661], [9.452, 10.566, 9.661], [0.834, 4.162, 9.713], [6.682, 12.432, 9.713], [7.118, 7.364, 10.9], [4.194, 15.634, 10.9], [3.786, 4.893, 11.02], [9.634, 13.163, 11.02], [6.711, 3.374, 11.035], [3.787, 11.644, 11.035], [4.91, 7.481, 11.066], [10.757, 15.751, 11.066], [7.508, 1.314, 11.177], [4.584, 9.584, 11.177], [1.66, 5.449, 11.177], [7.508, 13.719, 11.177], [5.421, 0.905, 11.279], [2.497, 9.175, 11.279], [0.954, 1.244, 11.336], [6.802, 9.514, 11.336], [9.199, 7.261, 11.34], [6.275, 15.531, 11.34], [4.584, 2.961, 11.419], [10.432, 11.231, 11.419], [9.524, 4.226, 12.674], [6.516, 12.502, 12.676], [6.835, 6.232, 12.704], [3.866, 14.481, 12.707], [4.619, 6.065, 12.698], [10.411, 14.335, 12.681], [3.377, 1.935, 12.967], [9.224, 10.186, 12.983], [7.338, 4.136, 12.948], [4.362, 12.382, 12.977], [4.382, 0.015, 12.936], [1.492, 8.268, 12.974], [2.546, 6.377, 13.034], [8.319, 14.618, 13.062], [1.287, 2.196, 13.206], [7.115, 10.467, 13.199], [7.824, 2.045, 13.245], [4.874, 10.292, 13.281], [5.177, 4.042, 13.375], [2.222, 12.306, 13.427], [1.364, 5.287, 14.481], [7.056, 13.576, 14.487], [5.41, 1.012, 14.61], [2.481, 9.238, 14.782], [4.991, 7.052, 14.592], [10.664, 15.322, 14.552], [9.276, 7.326, 14.655], [6.253, 15.632, 14.66], [7.204, 6.979, 14.717], [4.146, 15.235, 14.702], [4.226, 2.863, 14.837], [10.039, 11.062, 14.846], [0.915, 0.781, 14.834], [6.788, 9.104, 14.9], [7.999, 4.874, 14.877], [4.946, 13.168, 14.968], [2.093, 3.317, 15.042], [7.926, 11.701, 14.982], [7.486, 0.914, 14.993], [4.567, 9.16, 15.058], [5.19, 4.128, 16.465], [10.737, 12.373, 16.635], [2.515, 5.929, 16.237], [7.948, 14.223, 16.387], [1.649, 8.005, 16.469], [7.484, 16.411, 16.244], [7.948, 2.271, 16.621], [5.046, 10.724, 16.655], [4.606, 6.197, 16.492], [10.123, 14.423, 16.399], [1.486, 1.864, 16.64], [7.253, 10.405, 16.548], [3.728, 1.711, 16.72], [9.366, 10.003, 16.655], [7.395, 4.335, 16.806], [4.111, 12.633, 16.825], [6.746, 6.446, 16.864], [3.429, 14.748, 16.737], [3.965, 8.16, 17.03], [6.592, -0.154, 16.92], [4.441, 3.071, 18.314], [9.82, 11.171, 18.36], [1.7, 2.403, 19.986], [7.818, 9.753, 21.066], [11.599, 8.915, 19.93], [7.134, 16.616, 19.958], [2.246, 5.623, 19.884], [7.433, 11.527, 18.496], [1.571, 4.704, 17.784], [7.244, 13.755, 18.356], [7.177, 1.249, 18.443], [5.203, 9.275, 18.388], [8.059, 4.582, 19.891], [5.095, 13.512, 18.47], [5.256, 6.648, 19.843], [9.802, 14.514, 19.967], [6.623, 3.058, 21.302], [3.345, 12.147, 19.894], [8.084, 7.564, 18.265], [4.007, 16.031, 18.376], [11.628, 3.838, 20.96], [8.677, 2.814, 20.9], [14.137, 1.489, 20.954], [12.228, 7.127, 20.723], [9.189, 5.982, 20.938], [14.964, 5.056, 20.76], [12.746, 10.452, 20.935], [9.848, 9.243, 20.963], [15.272, 8.121, 20.888], [13.422, 13.609, 20.477], [10.383, 12.741, 20.918], [15.977, 11.642, 20.588], [14.091, 17.183, 20.817], [11.015, 15.844, 20.951], [16.739, 14.946, 20.896], [12.96, 5.365, 23.376], [9.806, 4.219, 23.392], [15.418, 3.163, 23.386], [13.484, 8.6, 23.356], [10.413, 7.508, 23.37], [16.027, 6.442, 23.348], [14.139, 11.964, 23.288], [10.958, 10.825, 23.382], [16.548, 9.796, 23.284], [14.668, 15.243, 23.351], [11.62, 14.085, 23.359], [17.193, 13.011, 23.348], [12.327, 1.958, 23.389], [12.19, 17.43, 23.391], [17.849, 16.304, 23.392], [11.706, 3.82, 25.937], [8.587, 2.717, 25.937], [14.24, 1.614, 25.937], [12.29, 7.128, 25.937], [9.172, 6.025, 25.937], [14.824, 4.922, 25.937], [12.875, 10.436, 25.937], [9.756, 9.333, 25.937], [15.409, 8.23, 25.937], [13.46, 13.744, 25.937], [10.341, 12.641, 25.937], [15.994, 11.538, 25.937], [14.045, 17.052, 25.937], [10.926, 15.949, 25.937], [16.579, 14.846, 25.937], [12.94, 5.29, 28.451], [9.821, 4.187, 28.451], [15.474, 3.084, 28.451], [13.525, 8.598, 28.451], [10.406, 7.495, 28.451], [16.059, 6.392, 28.451], [14.11, 11.906, 28.451], [10.991, 10.803, 28.451], [16.644, 9.7, 28.451], [14.694, 15.214, 28.451], [11.576, 14.111, 28.451], [17.228, 13.008, 28.451], [12.355, 1.982, 28.451], [12.16, 17.419, 28.451], [17.813, 16.316, 28.451]]}, "structure_relaxed_by_DFT": {"cell_angstrom": [[8.772, 0.0, 0.0], [2.924, 16.54, 0.0], [0.0, 0.0, 33.951]], "elements": ["O", "O", "O", "O", "In", "In", "O", "O", "In", "In", "In", "In", "O", "O", "In", "In", "O", "O", "O", "O", "In", "In", "O", "O", "O", "O", "O", "O", "In", "In", "In", "In", "O", "O", "O", "O", "O", "O", "In", "In", "O", "O", "O", "O", "In", "In", "O", "O", "In", "In", "In", "In", "O", "O", "In", "In", "O", "O", "O", "O", "In", "In", "O", "O", "O", "O", "O", "O", "In", "In", "In", "In", "O", "O", "O", "O", "O", "O", "In", "In", "O", "O", "O", "O", "In", "In", "O", "O", "In", "In", "In", "In", "O", "O", "In", "In", "O", "O", "O", "O", "In", "In", "O", "O", "O", "O", "O", "O", "In", "In", "In", "In", "O", "O", "O", "O", "O", "O", "In", "In", "O", "O", "O", "O", "In", "In", "O", "O", "In", "In", "In", "In", "O", "O", "In", "In", "O", "O", "O", "O", "In", "In", "O", "O", "O", "O", "O", "O", "In", "In", "In", "In", "O", "O", "O", "O", "O", "O", "In", "In", "Hf", "Hf", "Hf", "Hf", "Hf", "Hf", "Hf", "Hf", "Hf", "Hf", "Hf", "Hf", "Hf", "Hf", "Hf", "Hf", "Hf", "Hf", "Hf", "Hf", "Hf", "Hf", "Hf", "Hf", "Hf", "Hf", "Hf", "Hf", "Hf", "Hf", "Hf", "Hf", "Hf", "Hf", "Hf", "Hf", "Hf", "Hf", "Hf", "Hf", "Hf", "Hf", "Hf", "Hf", "Hf", "Hf", "Hf", "Hf", "Hf", "Hf", "Hf", "Hf", "Hf", "Hf", "Hf", "Hf", "Hf", "Hf", "Hf", "Hf"], "positions_angstrom": [[6.474, 0.1, 5.5], [3.55, 8.37, 5.5], [3.742, 2.054, 5.558], [9.59, 10.324, 5.558], [1.669, 1.827, 5.794], [7.517, 10.097, 5.794], [6.102, 5.756, 5.714], [3.178, 14.026, 5.714], [7.3, 16.518, 5.914], [10.224, 8.248, 5.914], [7.316, 4.133, 5.922], [4.392, 12.403, 5.922], [8.435, 2.392, 5.707], [5.511, 10.662, 5.707], [4.131, 6.4, 6.093], [9.979, 14.67, 6.093], [2.006, 6.178, 6.046], [7.853, 14.448, 6.046], [8.055, 8.102, 6.023], [5.131, 16.372, 6.023], [7.132, 1.166, 7.237], [4.208, 9.436, 7.237], [8.353, 5.175, 7.426], [5.429, 13.445, 7.426], [1.941, 2.932, 7.524], [7.789, 11.202, 7.524], [6.291, 3.176, 7.482], [3.367, 11.446, 7.482], [4.176, 2.817, 7.577], [10.024, 11.087, 7.577], [7.106, 6.943, 7.495], [4.182, 15.213, 7.495], [3.883, 4.915, 7.729], [9.731, 13.185, 7.729], [5.008, 0.78, 7.808], [2.084, 9.05, 7.808], [5.048, 7.526, 7.733], [10.895, 15.795, 7.733], [1.675, 5.075, 7.827], [7.523, 13.345, 7.827], [4.986, 16.536, 9.02], [7.91, 8.266, 9.02], [8.08, 1.842, 9.082], [5.156, 10.112, 9.082], [7.514, 3.982, 9.168], [4.59, 12.252, 9.168], [2.256, 6.555, 9.336], [8.103, 14.825, 9.336], [1.457, 2.078, 9.428], [7.304, 10.348, 9.428], [4.402, 6.202, 9.388], [10.25, 14.472, 9.388], [6.542, 5.849, 9.417], [3.618, 14.119, 9.417], [4.179, 0.147, 9.639], [10.027, 8.417, 9.639], [3.604, 2.296, 9.661], [9.452, 10.566, 9.661], [0.834, 4.162, 9.713], [6.682, 12.432, 9.713], [7.118, 7.364, 10.9], [4.194, 15.634, 10.9], [3.786, 4.893, 11.02], [9.634, 13.163, 11.02], [6.711, 3.374, 11.035], [3.787, 11.644, 11.035], [4.91, 7.481, 11.066], [10.757, 15.751, 11.066], [7.508, 1.314, 11.177], [4.584, 9.584, 11.177], [1.66, 5.449, 11.177], [7.508, 13.719, 11.177], [5.421, 0.905, 11.279], [2.497, 9.175, 11.279], [0.954, 1.244, 11.336], [6.802, 9.514, 11.336], [9.199, 7.261, 11.34], [6.275, 15.531, 11.34], [4.584, 2.961, 11.419], [10.432, 11.231, 11.419], [9.532, 4.216, 12.658], [6.526, 12.494, 12.655], [6.832, 6.216, 12.676], [3.872, 14.47, 12.682], [4.621, 6.059, 12.704], [10.42, 14.329, 12.683], [3.386, 1.936, 12.955], [9.232, 10.186, 12.96], [7.342, 4.125, 12.955], [4.37, 12.374, 12.982], [4.387, 0.01, 12.951], [1.502, 8.267, 12.983], [2.547, 6.366, 13.014], [8.33, 14.613, 13.038], [1.298, 2.194, 13.212], [7.12, 10.461, 13.202], [7.824, 2.035, 13.234], [4.87, 10.285, 13.261], [5.18, 4.032, 13.368], [2.225, 12.3, 13.411], [1.367, 5.281, 14.479], [7.082, 13.544, 14.477], [5.407, 0.986, 14.619], [2.496, 9.218, 14.749], [4.988, 7.025, 14.584], [10.693, 15.314, 14.537], [9.286, 7.313, 14.64], [6.264, 15.609, 14.641], [7.212, 6.963, 14.697], [4.169, 15.224, 14.687], [4.253, 2.855, 14.847], [10.046, 11.058, 14.829], [0.93, 0.767, 14.808], [6.791, 9.064, 14.834], [7.999, 4.878, 14.853], [4.956, 13.158, 14.949], [2.1, 3.31, 15.028], [7.897, 11.634, 14.976], [7.486, 0.902, 14.987], [4.576, 9.143, 15.043], [5.258, 4.128, 16.472], [10.761, 12.368, 16.611], [2.529, 5.926, 16.216], [8.022, 14.167, 16.315], [1.676, 7.996, 16.458], [7.47, 16.369, 16.274], [7.949, 2.263, 16.602], [5.025, 10.703, 16.605], [4.631, 6.184, 16.493], [10.155, 14.42, 16.379], [1.512, 1.822, 16.616], [7.288, 10.286, 16.543], [3.758, 1.721, 16.713], [9.431, 10.019, 16.627], [7.514, 4.387, 16.833], [4.128, 12.613, 16.81], [6.761, 6.486, 16.846], [3.472, 14.739, 16.73], [3.981, 8.146, 17.032], [6.613, -0.158, 16.906], [4.472, 3.088, 18.258], [9.825, 11.212, 18.301], [1.678, 2.419, 19.969], [7.786, 9.783, 20.969], [11.55, 8.977, 19.873], [7.117, 16.689, 19.884], [2.203, 5.632, 19.852], [7.466, 11.618, 18.463], [1.673, 4.616, 17.753], [7.18, 13.822, 18.266], [7.171, 1.263, 18.38], [5.243, 9.307, 18.33], [8.019, 4.616, 19.884], [5.087, 13.368, 18.519], [5.268, 6.685, 19.759], [9.745, 14.525, 19.915], [6.585, 3.101, 21.24], [3.299, 12.135, 19.927], [8.117, 7.602, 18.215], [3.948, 16.049, 18.344], [11.605, 3.882, 20.944], [8.654, 2.845, 20.865], [14.166, 1.504, 20.895], [12.212, 7.155, 20.556], [9.161, 6.01, 20.925], [14.909, 5.086, 20.709], [12.719, 10.443, 20.904], [9.815, 9.287, 20.915], [15.258, 8.138, 20.821], [13.382, 13.641, 20.483], [10.344, 12.754, 20.845], [15.906, 11.648, 20.49], [14.091, 17.197, 20.742], [10.948, 15.876, 20.933], [16.666, 14.978, 20.802], [12.938, 5.467, 23.284], [9.745, 4.234, 23.345], [15.398, 3.234, 23.312], [13.469, 8.587, 23.28], [10.441, 7.535, 23.284], [16.01, 6.476, 23.287], [14.122, 12.008, 23.23], [10.912, 10.876, 23.326], [16.491, 9.833, 23.205], [14.591, 15.273, 23.232], [11.578, 14.064, 23.308], [17.171, 13.039, 23.278], [12.293, 1.93, 23.323], [12.176, 17.498, 23.312], [17.794, 16.314, 23.327], [11.677, 3.837, 25.78], [8.558, 2.734, 25.78], [14.211, 1.632, 25.78], [12.262, 7.145, 25.78], [9.143, 6.042, 25.78], [14.796, 4.94, 25.78], [12.847, 10.453, 25.78], [9.728, 9.35, 25.78], [15.381, 8.248, 25.78], [13.432, 13.761, 25.78], [10.313, 12.658, 25.78], [15.966, 11.556, 25.78], [14.016, 17.069, 25.78], [10.898, 15.966, 25.78], [16.55, 14.863, 25.78], [12.912, 5.307, 28.294], [9.793, 4.204, 28.294], [15.446, 3.102, 28.294], [13.496, 8.615, 28.294], [10.378, 7.512, 28.294], [16.03, 6.41, 28.294], [14.081, 11.923, 28.294], [10.962, 10.82, 28.294], [16.615, 9.718, 28.294], [14.666, 15.231, 28.294], [11.547, 14.128, 28.294], [17.2, 13.026, 28.294], [12.327, 1.999, 28.294], [12.132, 17.436, 28.294], [17.785, 16.334, 28.294]]}, "work_of_adhesion_is_capped": "The calculated work to part is larger than the metal's own work of cohesion, so the work of adhesion is the latter. The work to part is the interface's, and a margin of under about 0.1 J/m² doesn't settle which would break first.", "notes_on_the_results": {"known_limit": "The work to part is the strained film's, while the metal's surface energy is the unstrained one. The contact angle, the cap on the work of adhesion and any interface energy therefore mix the two, and may be biased where the strain changes the film's area by over 5%, as it does in this cell. The size of that bias wasn't calculated. The size of a negative barrier is unsure. Such a value says only that this method finds no barrier, with r²SCAN+rVV10's Fermi level above even HSE06's bulk conduction edge. Electrons can then enter the ceramic and bend its bands over 1 to 3 nm, so the value depends on the depth at which it's read, which here is the middle of a thin slab. On TiO₂ and titanates, and less so on NaTaO₃ and WO₃, a negative value may come more from the line-up than from bending, as it depends on which atoms place the edge. Which atoms place the edge correctly wasn't established.", "warnings": ["This interface has reacted: the film has pulled 6 O out of place, breaking each one's shortest bond to the ceramic. So these works are not those of an intact interface.", "The ceramic's top, from which the height is taken, is at its highest O, and 2.73 Å above the bare face's. Of the atoms in its outer 1 Å, 12 of 12 O have risen by 0.13 to 2.73 Å, 4 of 8 In have risen by 0.12 to 0.25 Å and 1 of 8 In has sunk by 0.44 Å. The rest have kept their heights within 0.1 Å.", "Relaxed from where they part, the two sides would give 6.63 J/m². The work to part is less, since a side lies lower when it's relaxed as it was first made.", "The ceramic itself would cleave for less than the work of adhesion, at 3.06 J/m².", "In every placing that PET-MAD tried, some atom left its layer, so this interface is not abrupt.", "By PET-MAD's energies of known phases, these two would react, by 1.21 eV an atom. This is their contact before any new phase has grown."]}, "run_times": ["search of a film's placings with PET-MAD (220 atoms): 325 s on 16 vCPUs (Intel Xeon).", "r²SCAN+rVV10 relaxation of a slab (220 atoms): 1,524 s on 60 vCPUs (Intel Xeon).", "r²SCAN+rVV10 relaxation of a slab, 6 runs (60 to 160 atoms): 86 to 5,222 s each on 16 vCPUs (AMD EPYC, Intel Xeon).", "r²SCAN+rVV10 levels of a slab (220 atoms): 271 s on 60 vCPUs (Intel Xeon)."]}